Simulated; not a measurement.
{"formula": "Ca2Rh3Ga5", "space_group": "Ibam", "property": "Bader charges", "method": {"name": "r²SCAN, with Bader's analysis of the density", "program": "our DFT code", "known_error": "In our tests on over 100 crystals, our DFT code's and VASP's mean charges of an element differed by 0.01 e in the median, and by about 0.3 e at most, in perchlorates, where our DFT code's match a calculation with all the electrons."}, "notes": ["Sites are numbered by element in the order of the structure's list, and are given only where an element's atoms differ by 0.05 e or more.", "A Bader charge is not an oxidation state: in a salt it's usually smaller, and in an alloy it also counts how the atoms share the space.", "Our own script averages the atoms' charges, and gives any maximum of the density on a bond between two like atoms of a non-metal or metalloid to those atoms.", "Electrons between the atoms, as in an electride, count as an atom's unless the density has a maximum there."], "values": {"mean_charges_e": {"Ca": 1.39, "Rh": -1.01, "Ga": 0.05}, "charges_of_unlike_sites_e": {"Rh1": -0.83, "Rh2": -1.1, "Ga1": 0.25, "Ga2": 0.0, "Ga3": -0.01}, "mean_basin_volumes_Å3": {"Ca": 13.4, "Rh": 21.9, "Ga": 17.5}}, "structure": {"cell": {"a": 9.752, "b": 12.779, "c": 5.769}, "sites": [["Ca", "8j", 0.2269, 0.356, 0], ["Rh", "4a", 0, 0, 0.25], ["Rh", "8j", 0.081, 0.6476, 0], ["Ga", "4b", 0.5, 0, 0.25], ["Ga", "8g", 0, 0.2034, 0.25], ["Ga", "8j", 0.1793, 0.0862, 0]], "relaxed_in": "r²SCAN", "starting_structure": "a calculated one from the Alexandria database"}, "ground_state": {"method": "r²SCAN", "program": "our DFT code", "energy_above_hull_meV_per_atom": 1, "magnetic_order": "none"}, "run_times": {"this_property": ["Our DFT code, r²SCAN single point with Bader charges (20 atoms, 288 k-points): 20 s on 16 vCPUs (AMD EPYC)."]}}